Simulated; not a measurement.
{"formula": "BaMnIrO6", "space_group": "P312", "property": "infrared spectrum", "method": {"name": "r²SCAN+U (U = 1.7 eV on Mn), from the harmonic vibrations at Γ and the Born charges, with those charges from Berry phases, and with the electronic permittivity in HSE06", "program": "dft", "known_error": "In our tests of r²SCAN on 200 measured infrared and Raman lines of 41 crystals, half of the frequencies were within 1.6% and nine in ten within 7%, soft ones worst, but no intensity was compared with a measurement; none of those tests was on a magnet."}, "notes": ["In our tests HSE06's electronic permittivity was 5% below the measured one in MnO, and 7 to 25% below PBEsol+U's in four oxides.", "By symmetry, the optical modes are 3A1, seen in Raman spectra alone; 5A2, seen in infrared spectra alone; and 8E, seen in both Raman and infrared spectra.", "Only a few kinds of bond are examined in naming a mode's motion, so it may also stretch others.", "The lines are at their harmonic, transverse frequencies. Stability away from Γ wasn't calculated. Intensities are areas, averaged over directions and for a mole of the formula as it's written. A relative one has the largest as 100, and is null where symmetry forbids the line. Brackets give the direction of the field that is absorbed. Only the main shares of the kinetic energy are given.", "The values leave out spin–orbit coupling.", "The remaining notes are on the crystal's structure and ground state.", "The magnetic orders were compared without spin–orbit coupling, which is strong on Ir, and can change which is lowest.", "r²SCAN+U can choose the wrong magnetic order, or give one to a crystal that really has none."], "caution": "The crystal's structure or ground state is in some doubt; see the notes after the results.", "structure": {"cell": {"a": 5.111, "c": 5.752}, "sites": [["Ba", "1a", 0, 0, 0], ["Mn", "1d", "1/3", "2/3", 0.5], ["Ir", "1f", "2/3", "1/3", 0.5], ["O", "6l", 0.0043, 0.384, 0.6838]], "relaxed_in": "r²SCAN+U (U = 1.7 eV on Mn)", "starting_structure": "a calculated one from the Alexandria database"}, "values": {"infrared_active_lines": 13, "strongest_line_cm-1": 462, "its_intensity_km_per_mol": 6425, "total_intensity_km_per_mol": 9470, "highest_polar_longitudinal_frequency_cm-1": 699, "lines": [{"frequency_cm-1": 88, "symmetry": "E (⊥ c)", "relative_intensity": 2, "raman_active": true, "kinetic_energy": "Ba 71%, Ir 16%"}, {"frequency_cm-1": 111, "symmetry": "A2 (∥ c)", "relative_intensity": 3, "raman_active": false, "kinetic_energy": "Ba 63%, O 24%"}, {"frequency_cm-1": 182, "symmetry": "A2 (∥ c)", "relative_intensity": 0, "raman_active": false, "kinetic_energy": "Ir 42%, Mn 36%, O 19%"}, {"frequency_cm-1": 218, "symmetry": "E (⊥ c)", "relative_intensity": 0, "raman_active": true, "kinetic_energy": "O 96%"}, {"frequency_cm-1": 258, "symmetry": "A2 (∥ c)", "relative_intensity": 0, "raman_active": false, "kinetic_energy": "O 72%, Mn 22%"}, {"frequency_cm-1": 305, "symmetry": "E (⊥ c)", "relative_intensity": 6, "raman_active": true, "kinetic_energy": "O 79%, Ir 20%"}, {"frequency_cm-1": 309, "symmetry": "A1", "relative_intensity": null, "raman_active": true, "kinetic_energy": "O 100%"}, {"frequency_cm-1": 349, "symmetry": "E (⊥ c)", "relative_intensity": 4, "raman_active": true, "kinetic_energy": "Mn 60%, O 27%"}, {"frequency_cm-1": 462, "symmetry": "E (⊥ c)", "relative_intensity": 100, "raman_active": true, "kinetic_energy": "O 79%, Mn 18%", "motion": "stretches Mn–O"}, {"frequency_cm-1": 492, "symmetry": "E (⊥ c)", "relative_intensity": 5, "raman_active": true, "kinetic_energy": "O 100%", "motion": "stretches Mn–O"}, {"frequency_cm-1": 496, "symmetry": "A2 (∥ c)", "relative_intensity": 2, "raman_active": false, "kinetic_energy": "O 85%", "motion": "stretches Mn–O"}, {"frequency_cm-1": 581, "symmetry": "E (⊥ c)", "relative_intensity": 3, "raman_active": true, "kinetic_energy": "O 98%", "motion": "stretches Ir–O"}, {"frequency_cm-1": 603, "symmetry": "A2 (∥ c)", "relative_intensity": 12, "raman_active": false, "kinetic_energy": "O 80%", "motion": "stretches Ir–O"}, {"frequency_cm-1": 605, "symmetry": "A1", "relative_intensity": null, "raman_active": true, "kinetic_energy": "O 100%", "motion": "stretches Mn–O"}, {"frequency_cm-1": 626, "symmetry": "E (⊥ c)", "relative_intensity": 11, "raman_active": true, "kinetic_energy": "O 93%", "motion": "stretches Ir–O"}, {"frequency_cm-1": 715, "symmetry": "A1", "relative_intensity": null, "raman_active": true, "kinetic_energy": "O 100%", "motion": "stretches Ir–O"}]}, "ground_state": {"method": "r²SCAN+U", "program": "dft", "energy_above_hull_meV_per_atom": 0, "magnetic_order": "antiferromagnetic"}, "notes_on_the_results": {"notes": ["The Born charges, as means over directions and each element's atoms, are 3.10 for Ba, 4.52 for Mn, 5.70 for Ir and −2.22 for O. A line's dipole needn't follow from the mean Born charges, since their principal values run from 2.50 to 4.29 for Ba, from 1.24 to 6.16 for Mn, from 3.01 to 7.05 for Ir and from −3.95 to −0.79 for O.", "The remaining notes are on the crystal's structure and ground state.", "The crystal has moments on Ir, which has no U, and in our tests on such compounds the gap in r²SCAN+U was typically a third of HSE06's."]}, "run_times": {"this_property": ["r²SCAN+U finite-difference Γ-point phonons with their ground state (18 atoms, 256 k-points, spin-polarised): 12 min on 16 vCPUs (Intel Xeon).", "r²SCAN+U single point with Berry-phase polarisation, 10 runs (18 atoms, 256 k-points, spin-polarised): 13 to 61 s each on 16 vCPUs (AMD EPYC), summing to 8.1 min.", "HSE06 single point (18 atoms, 48 k-points, spin-polarised): 39 s on 16 vCPUs (AMD EPYC).", "HSE06 DFPT permittivity and Born charges with their ground state (18 atoms, 48 k-points, further k-points of its own for the field's response, spin-polarised): 3.7 min on 32 vCPUs (AMD EPYC).", "Together these used 7.5 vCPU-hours."]}}